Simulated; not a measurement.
{"reaction": "ZnMe2 + H2O → ZnMe(OH) + CH4", "what": "Exchange of Me in dimethylzinc with H2O, in the gas", "ligands": {"Me": "methyl", "OH": "hydroxo"}, "about": "Each species is calculated as one uncharged molecule in vacuum, in its lowest form found, whatever its form in a real solid, liquid or vapour. Molecules are chosen to fill series, and some have never been made.", "series": ["Exchange of Me in MMe2 with H2O, in the gas", "Exchange of X in ZnX2 with H2O, in the gas", "Exchange of Me in ZnMe2 with a co-reactant, in the gas"], "method": {"program": "The DFT code, in Gaussian basis sets, with all electrons and scalar relativity (X2C).", "structures": "Shapes, conformers and spins were searched with the learned potential OrbMol-v2. The lowest few of each spin were then relaxed in PBE0-D3(BJ), which also gave the harmonic vibrations. That used x2c-TZVPPall on C and H, and the energies' basis on other atoms.", "energies": "Single points on those structures, each with a search for lower electronic states, in x2c-TZVPPall (quadruple zeta from K on) with added diffuse functions, and with no counterpoise correction. Open shells are unrestricted, and so is a singlet where that lowers it. Each species has the spin that is lowest in ωB97M-V, which is the main method. ωB97M(2) is a double hybrid.", "CCSD(T)": "On restricted Hartree–Fock orbitals, in x2c-TZVPPall, plus MP2's change on going to x2c-QZVPPall with added diffuse functions. Hf to Hg instead have cc-pwCVTZ-PP and cc-pwCVQZ-PP, with core potentials. The valence is correlated, with any shells just under it, and the rest is frozen. It isn't extrapolated to a complete basis.", "thermal_terms": "An ideal gas at 1 bar, of rigid rotors with PBE0-D3(BJ)'s unscaled harmonic vibrations. The entropy of modes under about 100 cm⁻¹ is damped by Grimme's formula. Only one conformer counts, so entropies and free energies of floppy molecules are rough. All the methods share these terms, and the spin–orbit shift.", "charges_and_bond_orders": "Intrinsic charges and spin populations come from the DFT code's own form of intrinsic atomic orbitals, and bond orders are Wiberg–Mayer indices in similar orbitals.", "spin_orbit_coupling": "Only degenerate radicals' first-order lowering is counted, from their PBE0 orbitals, or for a free atom from the DFT code's built-in PBE atom."}, "check_against_measurements": "This reaction counts as unchecked, as the check had too few cases like it. On 30 measured exchange enthalpies (nearly all the mean, per ligand, of replacing all of a centre's halides, methyls or hydrides with HF or water), ωB97M-V is off by a mean of 5 kJ/mol (11%), and passes the marks that were set beforehand.", "check_of_the_search": "Of 139 random reactions that were searched again, with 2.5 times the effort and other random starts, 0 of 263 species and 2 of 32 saddles came out over 4 kJ/mol lower. The largest fall in a barrier was 41 kJ/mol (13%). The reaction enthalpies moved by a mean of 0.1 kJ/mol (0.04%). That leaves out 1 whose repeat hadn't ended.", "products_less_reactants": {"enthalpy_at_298_K_kJ_per_mol": {"ωB97M-V": -62.3, "PBE0-D3(BJ)": -59.8, "r²SCAN-D4": -68.7, "ωB97M(2)": -65.1, "CCSD(T)": -61.3}, "agreement": "The 5 values agree on its sign. They span 9 kJ/mol, or 14% of ωB97M-V's.", "its_parts_kJ_per_mol": {"ωB97M-V electronic energy": -64.1, "spin–orbit shift": 0.0, "PBE0-D3(BJ) zero-point energy": 2.6, "heating to 298 K": -0.9}, "PBE0-D3(BJ)_entropy_at_298_K_J_per_mol_K": 2, "ωB97M-V_Gibbs_energy_at_1_bar_kJ_per_mol": {"298 K": -63, "500 K": -63, "700 K": -63}, "D3(BJ)_dispersion's_part_of_PBE0's_value_kJ_per_mol": 1.4}, "barrier": {"path": "One step, in the reactant's spin, in which one molecule of the co-reactant binds to the centre, and passes a hydrogen to the leaving ligand's donor atom. No other mechanism was searched, and one may be faster. Any complex of the two reactants isn't calculated here. Where a Lewis acid meets a base such as NH3 or H2O, the barrier from their complex can be higher by 100 kJ/mol or more.", "search": "It's the lowest found in 16 tries with the learned potential OrbMol-v2, refined in PBE0-D3(BJ). It was followed downhill to both sides in PBE0-D3(BJ) too.", "check_against_measurements": "This kind of step is unchecked, as the check had no such case. A check on 9 measured activation energies (of β-hydride elimination from alkyls of B, Al and Ga, and of the decay of SiH4, Si2H6 and GeH4) missed its marks, as only 5 gave a saddle in PBE0. With ωB97M-V added for such saddles, 9 of the same cases give one, and ωB97M-V is off by a mean of 10 kJ/mol (6.3%), and most on Si2H6, whose saddle lies under its products. Its changes between like molecules are 83% off, and too few are clear for a verdict.", "from_the_separate_reactants_to_the_saddle_without_tunnelling": {"enthalpy_at_298_K_kJ_per_mol": {"ωB97M-V": 80.1, "PBE0-D3(BJ)": 71.3, "r²SCAN-D4": 63.0, "ωB97M(2)": 82.6, "CCSD(T)": 78.1}, "agreement": "The 5 values agree on its sign. They span 20 kJ/mol, or 24% of ωB97M-V's.", "its_parts_kJ_per_mol": {"ωB97M-V electronic energy": 89.1, "spin–orbit shift": 0.0, "PBE0-D3(BJ) zero-point energy": -4.6, "heating to 298 K": -4.5}, "PBE0-D3(BJ)_entropy_at_298_K_J_per_mol_K": -122, "ωB97M-V_Gibbs_energy_at_1_bar_kJ_per_mol": {"298 K": 116, "500 K": 142, "700 K": 166}, "D3(BJ)_dispersion's_part_of_PBE0's_value_kJ_per_mol": -5.4}, "saddle_in_PBE0-D3(BJ)": {"imaginary_wavenumber_cm⁻¹": 1348, "breaking": [{"bond": "O–H", "length_Å": 1.237, "order": 0.4}, {"bond": "Zn–C", "length_Å": 2.187, "order": 0.17}], "forming": [{"bond": "C–H", "length_Å": 1.416, "order": 0.47}, {"bond": "Zn–O", "length_Å": 2.0, "order": 0.2}], "moving_hydrogen's_intrinsic_charge_e": 0.27, "centre's_intrinsic_charge_e": 1.31, "atoms_Å": "Zn 0.000 0.000 0.000; C -0.595 0.899 -1.598; H -0.164 1.901 -1.646; H -0.277 0.354 -2.488; H -1.681 0.994 -1.621; C -0.758 -0.579 1.968; H -1.036 0.432 2.279; H -1.654 -1.095 1.614; H -0.455 -1.094 2.886; O 1.580 -0.901 0.833; H 0.534 -0.913 1.494; H 1.904 -1.746 0.516"}}, "rates": {"method": "Transition-state theory for this one path, with no tunnelling or recrossing, for a free precursor molecule in 100 Pa of the co-reactant. It's capped where the step or its reverse would outrun the collisions of hard spheres 5 Å across. Where the two bind by over about 90 kJ/mol, most of the precursor can be held as their complex, and reacts more slowly than this. It's the forward rate alone, in the high-pressure limit, so a small molecule at a reactor's pressure can be far slower, and a surface far faster. The rates aren't checked against measurements, and an error of 10 kJ/mol changes one 8-fold at 300 °C. The methods share their entropies, whose error can be tenfold too, and isn't in the spread.", "200 °C": {"log10_of_the_rate_per_s": {"ωB97M-V": -5.3, "PBE0-D3(BJ)": -4.3, "r²SCAN-D4": -3.4, "ωB97M(2)": -5.5, "CCSD(T)": -5.0}, "spread_across_methods_in_powers_of_ten": 2.2, "in_ωB97M-V": {"set_by": "the saddle", "ΔH_kJ_per_mol": 81, "log10_of_the_prefactor_of_exp(−ΔH/RT)_per_s": 3.6}}, "300 °C": {"log10_of_the_rate_per_s": {"ωB97M-V": -3.6, "PBE0-D3(BJ)": -2.8, "r²SCAN-D4": -2.1, "ωB97M(2)": -3.9, "CCSD(T)": -3.5}, "spread_across_methods_in_powers_of_ten": 1.8, "in_ωB97M-V": {"set_by": "the saddle", "ΔH_kJ_per_mol": 81, "log10_of_the_prefactor_of_exp(−ΔH/RT)_per_s": 3.8}}, "400 °C": {"log10_of_the_rate_per_s": {"ωB97M-V": -2.5, "PBE0-D3(BJ)": -1.8, "r²SCAN-D4": -1.2, "ωB97M(2)": -2.7, "CCSD(T)": -2.3}, "spread_across_methods_in_powers_of_ten": 1.5, "in_ωB97M-V": {"set_by": "the saddle", "ΔH_kJ_per_mol": 82, "log10_of_the_prefactor_of_exp(−ΔH/RT)_per_s": 3.9}}}, "species": [{"species": "ZnMe2", "name": "dimethylzinc", "formula": "C2H6Zn", "spin": "singlet", "starts_relaxed": {"by the learned potential": 16, "by DFT, until clearly higher": 1}, "in_PBE0-D3(BJ)": {"bonds_to_the_centre": [{"ligand": "Me", "count": 2, "distances_Å": {"Zn–C": 1.926}, "bond_order": 0.55, "relaxed_force_constant_N_per_m": 230, "ligand's_intrinsic_charge_e": -0.59}], "angles_degrees": {"C–Zn–C": [180]}, "centre's_charge_e": {"intrinsic": 1.17, "Bader": 0.82}, "dipole_moment_D": 0.0, "highest_filled_level_eV": -7.19, "orbital_gap_eV": 6.86, "zero_point_energy_kJ_per_mol": 184.7, "entropy_at_298_K_J_per_mol_K": 304, "strongest_harmonic_infrared_bands_[cm⁻¹,km/mol]": [[620, 48], [718, 102], [1207, 9], [3038, 32], [3121, 50]], "atoms_Å": "Zn 0.000 0.000 0.000; C 0.203 0.789 -1.746; H 0.843 1.673 -1.708; H 0.653 0.083 -2.448; H -0.763 1.095 -2.156; C -0.202 -0.788 1.746; H -1.200 -0.601 2.151; H -0.056 -1.871 1.712; H 0.525 -0.378 2.451"}}, {"species": "H2O", "name": "water", "formula": "H2O", "smiles": "O", "spin": "singlet"}, {"species": "ZnMe(OH)", "name": "hydroxo(methyl)zinc", "formula": "CH4OZn", "spin": "singlet", "starts_relaxed": {"by the learned potential": 32, "by DFT, until clearly higher": 3}, "in_PBE0-D3(BJ)": {"bonds_to_the_centre": [{"ligand": "Me", "count": 1, "distances_Å": {"Zn–C": 1.905}, "bond_order": 0.67, "relaxed_force_constant_N_per_m": 245, "ligand's_intrinsic_charge_e": -0.52}, {"ligand": "OH", "count": 1, "distances_Å": {"Zn–O": 1.769}, "bond_order": 0.43, "relaxed_force_constant_N_per_m": 351, "ligand's_intrinsic_charge_e": -0.76}], "angles_degrees": {"C–Zn–O": [176]}, "centre's_charge_e": {"intrinsic": 1.28, "Bader": 0.99}, "dipole_moment_D": 1.83, "highest_filled_level_eV": -8.07, "orbital_gap_eV": 7.42, "zero_point_energy_kJ_per_mol": 126.5, "entropy_at_298_K_J_per_mol_K": 308, "strongest_harmonic_infrared_bands_[cm⁻¹,km/mol]": [[691, 77], [713, 67], [722, 29], [756, 56], [3934, 48]], "atoms_Å": "Zn 0.000 0.000 0.000; C 0.301 -1.876 -0.137; H -0.290 -2.297 -0.952; H 0.019 -2.383 0.787; H 1.354 -2.084 -0.336; O -0.361 1.731 0.031; H 0.122 2.260 0.665"}}, {"species": "CH4", "name": "methane", "formula": "CH4", "smiles": "C", "spin": "singlet"}], "run_times": ["search over shapes, conformers and spins, with the learned potential OrbMol-v2, 4 runs (3 to 9 atoms): 13 to 28 s each on 4 vCPUs (AMD EPYC, Intel Xeon).", "PBE0-D3(BJ) relaxations and vibrations, in the DFT code, 4 runs (3 to 9 atoms): 7 to 71 s each on 4 vCPUs (AMD EPYC).", "single points in four functionals, with PBE0's charges and bond orders, in the DFT code, 5 runs (3 to 12 atoms): 13 to 44 s each on 4 vCPUs (AMD EPYC).", "CCSD(T) in a triple-zeta basis, and MP2 in a quadruple-zeta one, in the DFT code, 2 runs (7 to 9 atoms): 13 to 18 s each on 8 vCPUs (AMD EPYC).", "CCSD(T) in a triple-zeta basis, and MP2 in a quadruple-zeta one, in the DFT code, 2 runs (3 to 5 atoms): 3 to 5 s each on 4 vCPUs (AMD EPYC).", "search for the saddle point, with the learned potential OrbMol-v2 (12 atoms): 140 s on 4 vCPUs (AMD EPYC).", "PBE0-D3(BJ) saddle search and vibrations, in the DFT code (12 atoms): 149 s on 4 vCPUs (AMD EPYC).", "CCSD(T) in a triple-zeta basis, and MP2 in a quadruple-zeta one, in the DFT code (12 atoms): 30 s on 16 vCPUs (AMD EPYC)."]}